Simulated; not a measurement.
{"formula": "Cs2Y2PaS6", "space_group": "C2/m", "property": "effective masses", "method": {"name": "r²SCAN+rVV10 without spin–orbit coupling or phonons, as the bare bands' conductivity masses, averaged over each edge's carriers at 300 K", "program": "The DFT code and BoltzTraP2 26.3.1", "known_error": "We have no test on magnets or on bands as narrow as its holes', whose masses depend strongly on the functional, and whose real carriers often hop as small polarons."}, "notes": ["A carrier's mass is the harmonic mean over directions.", "The distance to the next band is the least at one k-point, among the states within 0.1 eV of the edge.", "A density-of-states mass is that of one band with both spins which would hold as many carriers.", "The moments are held in their order, which a real crystal may have lost at 300 K. Another order, even of nearly the same energy, can halve or double a heavy mass.", "Values are capped at 50 mₑ. A heavier mass is only rough, and the interpolation's noise can make it far too light.", "In reality an actinide's 5f bands are much changed by spin–orbit coupling and by correlation, which are left out, so the figures for any edge that is made of them are only a rough guide.", "Coordinates of k are in the reciprocal axes of the conventional cell.", "The remaining notes are on the crystal's structure and ground state.", "Few compounds of Pa have been made, so a missing competing phase is likelier than usual.", "A partly filled 5f shell has several states in r²SCAN, and a calculation can end in one that is up to 0.1 eV per atom above the lowest, with another gap and another ranking of the magnetic orders.", "r²SCAN puts the filled 5f levels of protactinium too high and the empty ones too low, so the real gap may be much wider than r²SCAN's.", "With spin–orbit coupling a gap in r²SCAN+rVV10 is usually too narrow, so it needn't be nearer the real one than the gap without.", "r²SCAN+rVV10 can choose the wrong magnetic order, or give one to a crystal that really has none."], "caution": "Some of these results are doubtful; see the notes after them.", "structure": {"cell": {"a": 6.982, "b": 12.099, "c": 8.505, "beta": 106.1}, "sites": [["Cs", "4g", 0, 0.1681, 0], ["Y", "4h", 0, 0.3337, 0.5], ["Pa", "2c", 0, 0, 0.5], ["S", "4i", 0.2707, 0, 0.3204], ["S", "8j", 0.2259, 0.1662, 0.6793]], "relaxed_in": "r²SCAN+rVV10", "starting_structure": "a calculated one from the Alexandria database"}, "values": {"electron_mass_mₑ": 1.2, "electron_masses_by_direction_mₑ": {"at 20° from [101]": 1.1, "along b": 1.3, "at 8° from [10−1]": 1.4}, "electron_density_of_states_mass_mₑ": 1.5, "effective_density_of_conduction_states_at_300_K_per_cm3": 4.8e+19, "conduction_bottom_at": "zone-boundary point k = (0, 1, 0)", "distance_to_the_next_conduction_band_of_its_spin_eV": 0.08, "distance_to_the_conduction_bottom_of_the_other_spin_eV": 0.09, "hole_mass_mₑ": "over 50", "hole_masses_by_direction_mₑ": {"along a": 33, "along b": "over 50", "normal to the ab plane": "over 50"}, "hole_density_of_states_mass_mₑ": 11, "effective_density_of_valence_states_at_300_K_per_cm3": 9.3e+20, "valence_top_at": "Γ", "distance_to_the_next_valence_band_of_its_spin_eV": 2.32, "distance_to_the_valence_top_of_the_other_spin_eV": 2.33}, "ground_state": {"method": "r²SCAN+rVV10", "program": "dft", "energy_above_hull_meV_per_atom": 0, "magnetic_order": "ferromagnetic", "kind_of_order_is_decided_in_this_method": false}, "notes_on_the_results": {"notes": ["Holes, whose edge lies at Γ: 33.4 mₑ along a, 56 along b and 820 normal to the ab plane, with a harmonic mean of 61. Their density-of-states mass, that of one band with both spins which would hold as many carriers as all their valleys do, is 11.1 mₑ. At the edge's own wavevector, the next band of its spin lies 2.41 eV lower. Among the states within 0.1 eV of the edge, that vertical distance falls to about 2.32 eV. The other spin's edge lies about 2.33 eV lower.", "HSE06 puts the valence top at zone-boundary point k = (0, 1, 0), so the holes' masses may differ from these.", "The gap of these bands, 0.64 eV, is well under HSE06's, 1.96, so their edges may be other states than the real ones, or have other shapes.", "The remaining notes are on the crystal's structure and ground state.", "The ground state's moments on protactinium are the spins alone, without the orbital moments that spin–orbit coupling brings. The real moments on protactinium, and their order, may be quite different, or they may vanish.", "The magnetic order is undecided, since the lowest states are too close to rank with confidence."]}, "run_times": {"this_property": ["r²SCAN+rVV10 single point with band energies, 5 runs (11 atoms, 108 k-points, spin-polarised): from 14 s (bands at 55 k-points) to 39 s (bands at 241 k-points) on 16 vCPUs, summing to 2.2 min.", "BoltzTraP2, band interpolation and Boltzmann transport (11 atoms, 8 bands, 551 irreducible k-points): 5 s on 4 vCPUs (AMD EPYC).", "Together these used 35 vCPU-minutes."]}}